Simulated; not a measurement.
{"formula": "C5H5O2N3", "space_group": "P2_1/m", "property": "spin–orbit splittings at the band edges", "method": {"name": "r²SCAN with spin–orbit coupling", "program": "dft", "known_error": "In our tests on 11 semiconductors with no atom heavier than tellurium, r²SCAN's split-off energies were typically 5% under the measured ones (in Carrier and Wei, arXiv:cond-mat/0403409), while its gaps are usually too narrow, and its spin splittings have had only one test against measurement (Sakano et al., arXiv:1205.3005)."}, "notes": ["The bands, and so the gap, were made self-consistent with spin–orbit coupling, with no atom moved.", "The crystal has an inversion, which with time reversal keeps every level twofold, so no band's spins are split.", "Coordinates of k are in the reciprocal axes of the conventional cell.", "The remaining notes are on the crystal's structure and ground state.", "In a crystal of molecules, the gap in r²SCAN+rVV10 was typically 35 to 45% narrower than by G₀W₀ in our tests."], "structure": {"cell": {"a": 3.627, "b": 9.463, "c": 8.091, "beta": 99.11}, "sites": [["C", "2e", 0.2022, 0.25, 0.0303], ["C", "4f", 0.2667, 0.1794, 0.4653], ["C", "4f", 0.3484, 0.129, 0.773], ["H", "2e", 0.4492, 0.25, 0.1263], ["H", "4f", 0.0404, 0.1548, 0.0431], ["H", "4f", 0.1827, 0.092, 0.3825], ["O", "4f", 0.2788, 0.0089, 0.8079], ["N", "2e", 0.3105, 0.25, 0.865], ["N", "4f", 0.4956, 0.173, 0.6303]], "relaxed_in": "r²SCAN+rVV10", "starting_structure": "a measured one from the Crystallography Open Database"}, "values": {"r²SCAN_gap_without_the_coupling_eV": 4.21, "r²SCAN_gap_with_the_coupling_eV": 4.21, "valence_top_at": "zone-boundary point k = (0.5, 0, 0)", "conduction_bottom_at": "zone-boundary point k = (0.5, 0, −0.5)", "valence_spin_splitting_meV": 0, "valence_spin_splitting_coefficient_α_eV_Å": 0, "conduction_spin_splitting_meV": 0, "conduction_spin_splitting_coefficient_α_eV_Å": 0}, "ground_state": {"method": "r²SCAN+rVV10", "program": "dft", "energy_above_hull_meV_per_atom": 375, "magnetic_order": "none"}, "notes_on_the_results": {"notes": ["Without the coupling, neither edge is a threefold level that lies clear of the other bands, so no split-off energy is given.", "The remaining notes are on the crystal's structure and ground state.", "Its volume ends 6% smaller than in the measured structure from which it began. The calculation leaves out thermal and zero-point expansion.", "Another structure of this formula, a measured one (COD 2004980) in space group P2_1/c, made of separate C₅H₅O₂N₃ molecules whose atoms are bonded differently, lies 196 meV per atom below the crystal."]}, "run_times": {"this_property": ["r²SCAN single point, 2 runs (30 atoms): 11 s (40 k-points) and 22 s (144 k-points) on 4 vCPUs (Intel Xeon 6975P-C).", "r²SCAN single point with band energies (30 atoms, 40 k-points, bands at 108 k-points): 8 s on 16 vCPUs (AMD EPYC).", "r²SCAN single point with band energies, 2 runs (30 atoms, 40 k-points): 12 s (bands at 30 k-points) and 29 s (bands at 41 k-points) on 4 vCPUs (AMD EPYC).", "r²SCAN+SOC single point with band energies (30 atoms, 40 k-points, with a search for the band edges over many further k-points): 12 s on 16 vCPUs (AMD EPYC).", "Together these used 10 vCPU-minutes."]}}